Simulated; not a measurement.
{"formula": "YCu6Ge2", "space_group": "P4/mmm", "property": "orbital make-up of the electronic states", "method": {"name": "r²SCAN, with Löwdin's projections of the states", "program": "our DFT code", "known_error": "In our tests on 61 crystals, our DFT code and VASP agreed within 0.05 eV on a centre and 1 point on a share nine times in ten, but another choice of orbitals often changes a share by 10 to 60% of itself, and typically moves a centre by 0.1 eV, or by 0.3 for an early metal's d and 0.7 for a metal's p."}, "notes": ["Our DFT code projects the states on free atoms' orbitals, made orthogonal by Löwdin's method, and our own script averages over energy, so counts and shares are approximate.", "A shell's centre is the mean energy of the middle 80% of its filled states, over all its element's atoms, and its marks are the means around their 10% and 90% points. Its count includes its share of the bonds, so a formally empty shell has one too.", "Energies are from the Fermi level, and states are counted down to −12 eV, or −17 for Y 4d, Ge 4s and Ge 4p. A shell may have gaps between its marks, so its centre is a mean and needn't be a level. Weight in a distant band can pull a mark far out, and the centre too.", "Densities of states are of both spins, and are converged to about 5%, except beside narrow peaks and in dips. Those at the Fermi level are averaged over about 0.1 eV, so beside a steep edge they take in its tail.", "The rest of the states lies in shells that aren't named, such as most elements' outer s, or in no orbital, as between the atoms. Most metals' empty p shells aren't projected on, so their neighbours' counts and shares take in part of that weight.", "The d shell of Y is wide enough to take in part of the neighbours' states, so its weight in the filled states and at the Fermi level can be too high."], "values": {"filled_shells": {"Y 4d": {"electrons_per_atom": 2.2, "centre_eV": -2.78, "lower_mark_eV": -8.3, "upper_mark_eV": -0.4}, "Cu 3d": {"electrons_per_atom": 9.8, "centre_eV": -3.21, "lower_mark_eV": -4.6, "upper_mark_eV": -1.9}, "Ge 4s": {"electrons_per_atom": 1.4, "centre_eV": -9.48, "lower_mark_eV": -11.4, "upper_mark_eV": -3.3}, "Ge 4p": {"electrons_per_atom": 3.3, "centre_eV": -3.77, "lower_mark_eV": -7.1, "upper_mark_eV": -1.0}}, "states_at_the_fermi_level_per_eV_per_atom": 0.34, "mean_states_per_eV_per_atom_in_ranges_from_the_fermi_level": {"−1.5 to 0 eV": 0.4, "−0.3 to 0 eV": 0.33, "0 to 0.3 eV": 0.32, "0 to 1.5 eV": 0.27}, "shares_at_the_fermi_level_percent": {"Y 4d": 24, "Cu 3d": 22, "Ge 4p": 18, "Ge 4s": 4, "the rest": 32}, "states_at_the_fermi_level_per_eV_per_atom_of_its_element": {"Y 4d": 0.72, "Cu 3d": 0.11, "Ge 4s": 0.056, "Ge 4p": 0.28}}, "structure": {"cell": {"a": 4.033, "c": 7.989}, "sites": [["Y", "1a", 0, 0, 0], ["Cu", "1b", 0, 0, 0.5], ["Cu", "1d", 0.5, 0.5, 0.5], ["Cu", "4i", 0, 0.5, 0.3176], ["Ge", "2h", 0.5, 0.5, 0.1548]], "relaxed_in": "r²SCAN", "starting_structure": "a calculated one from the Alexandria database"}, "ground_state": {"method": "r²SCAN", "program": "our DFT code", "energy_above_hull_meV_per_atom": 56, "magnetic_order": "none"}, "notes_on_the_results": {"notes": ["Within 1.5 eV of the Fermi level the density of states, per eV and atom and averaged over about 0.1 eV, is highest (0.63) at the lower end of that range. Within 1.5 eV of the Fermi level it is lowest (0.22) at the upper end of that range."]}, "run_times": {"this_property": ["Our DFT code, r²SCAN single point with density of states (9 atoms, 405 k-points, 2,304-point k-mesh for the density of states): 17 s on 16 vCPUs (Intel Xeon)."]}}